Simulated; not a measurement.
{"formula": "GaAl3Sb4", "space_group": "P-43m", "property": "Seebeck coefficient against doping and temperature", "of": {"carriers": "electrons"}, "method": {"name": "Boltzmann equation at a constant relaxation time, on HSE06's bands with spin–orbit coupling, as our own script fitted them to its levels and r²SCAN's", "program": "The DFT code and BoltzTraP2 26.3.1", "known_error": "In our tests on 16 doped crystals with gaps under 1 eV in r²SCAN, it missed 66 measured coefficients by 20 μV/K in the median, and nine in ten by under 70."}, "notes": ["BoltzTraP2 interpolated the bands from 88 k-points that symmetry leaves distinct, and misses further points near the edges by about 1 meV.", "Each mass is that of one parabolic band with as many electrons and the same conductivity or Seebeck coefficient.", "While one sign of carrier conducts, the coefficient depends on how the relaxation time changes with energy, and not on its length. The second set of values has scattering in proportion to the density of states, which in doped crystals missed measurements by more, nearly always falling short, and sometimes had the wrong sign.", "Doping only moves the Fermi level in the static crystal's bands, which is crude at 10²¹ per cm³. Phonon drag and polarons are left out, and whether the crystal can be so doped or so heated isn't calculated.", "The remaining notes are on the crystal's structure and ground state.", "Without spin–orbit coupling, a narrow gap in r²SCAN+rVV10 of a compound of Sb, Te, Hg or Tl can be too wide as well as too narrow.", "With spin–orbit coupling a gap in r²SCAN+rVV10 is usually too narrow, so it needn't be nearer the real one than the gap without."], "caution": "Some of these results are doubtful; see the notes after them.", "values": {"net_doping_per_cm3": [1e+18, 1e+19, 1e+20, 1e+21], "seebeck_coefficient_microvolt_per_K": {"300 K": [-242, -88, -40, null], "600 K": [-342, -168, -84, null], "900 K": [-420, -243, -135, null]}, "seebeck_coefficient_with_scattering_by_density_of_states_microvolt_per_K": {"300 K": [-192, -48, 11, null], "600 K": [-272, -94, 14, null], "900 K": [-327, -140, -3, null]}, "conductivity_over_relaxation_time_1e18_per_ohm_m_s": {"300 K": [0.19, 1.7, 11, null], "600 K": [0.17, 1.6, 10, null], "900 K": [0.15, 1.3, 9.5, null]}, "undoped_seebeck_coefficient_microvolt_per_K": {"600 K": -302, "900 K": -183}, "undoped_seebeck_coefficient_with_scattering_by_density_of_states_microvolt_per_K": {"600 K": -718, "900 K": -475}, "undoped_conductivity_over_relaxation_time_1e18_per_ohm_m_s": {"600 K": 0.00049, "900 K": 0.016}, "undoped_carriers_of_each_sign_per_cm3": {"600 K": 2000000000000000.0, "900 K": 7.6e+16}, "fermi_level_above_the_conduction_band_bottom_eV": {"300 K": [0.0, 0.11, 0.35, null], "600 K": [-0.07, 0.08, 0.32, null], "900 K": [-0.17, 0.02, 0.28, null]}, "conductivity_mass_in_electron_masses": {"300 K": [0.15, 0.16, 0.26, null], "600 K": [0.16, 0.18, 0.27, null], "900 K": [0.2, 0.21, 0.3, null]}, "seebeck_mass_in_electron_masses": {"300 K": [0.14, 0.14, 0.29, null], "600 K": [0.15, 0.17, 0.32, null], "900 K": [0.2, 0.21, 0.38, null]}, "highest_power_factor_over_relaxation_time_1e10_W_per_m_K2_s": {"300 K": 2.9, "600 K": 14, "900 K": 36}, "doping_at_that_power_factor_per_cm3": {"300 K": 3e+20, "600 K": 4e+20, "900 K": 4e+20}, "seebeck_coefficient_at_that_power_factor_microvolt_per_K": {"300 K": -36, "600 K": -75, "900 K": -114}, "with_a_coefficient_of_at_least_100_microvolt_per_K": {"highest_power_factor_over_relaxation_time_1e10_W_per_m_K2_s": {"300 K": 1.4, "600 K": 6.1}, "doping_at_that_power_factor_per_cm3": {"300 K": 4e+18, "600 K": 5e+19}, "seebeck_coefficient_at_that_power_factor_microvolt_per_K": {"300 K": -135, "600 K": -101}}, "gap_of_these_bands_eV": 0.9}, "structure": {"cell": {"a": 6.146}, "sites": [["Ga", "1a", 0, 0, 0], ["Al", "3c", 0, 0.5, 0.5], ["Sb", "4e", 0.2494, 0.2494, 0.2494]], "relaxed_in": "r²SCAN+rVV10", "starting_structure": "an ordered model of a disordered alloy, made by putting other elements into a structure from the Materials Project or the Crystallography Open Database and relaxing it with the learned potential PET-OMat"}, "ground_state": {"method": "r²SCAN+rVV10", "program": "dft", "energy_above_hull_meV_per_atom": 2, "magnetic_order": "none"}, "notes_on_the_results": {"notes": ["The bands are r²SCAN's, corrected by a fit to HSE06's own levels at 36 k-points. Near the edges the fit misses a point that is left out of it by about 1 meV, on average.", "The bands have a gap of 0.90 eV, against a gap of 0.59 eV in r²SCAN with spin–orbit coupling.", "Within 0.3 eV of their bottom, the conduction bands have minima at R (one valley) and at Γ (one valley, 0.22 eV higher). Valleys with a barrier of under 15 meV between them count as one.", "The undoped values hang on the gap, and the coefficient above all on the assumption that electrons and holes have the same relaxation time. At 600 and 900 K they hold only for a perfect crystal, since a real one's defects can outnumber so few carriers. At 300 K the gap is too wide for the sums to give them.", "A null Seebeck coefficient at one doping is where the Fermi level would lie over 0.5 eV beyond the gap, which wasn't calculated.", "The highest power factor is sought among the dopings of 10¹⁷ to 10²¹ per cm³ that give the coefficient the carriers' own sign, and leave the Fermi level within 0.5 eV of the gap. At 300, 600 and 900 K it is still rising at one of those limits. At 300 and 600 K its coefficient is under 100 μV/K in size, so the carriers' own conduction of heat would leave a poor thermoelectric."]}, "run_times": {"this_property": ["r²SCAN single point, 2 runs (8 atoms): 5 s (54 k-points) and 8 s (256 k-points) on 4 vCPUs (AMD EPYC).", "r²SCAN single point with band energies, 2 runs (8 atoms, 5×5×5 k-mesh): 6 s (bands at 4 k-points) and 11 s (bands at 36 k-points) on 4 vCPUs (AMD EPYC).", "r²SCAN+SOC single point with band energies, 4 runs (8 atoms, 5×5×5 k-mesh): from 9 s (bands at 9 k-points) to 19 s (bands at 54 k-points) on 16 vCPUs (AMD EPYC), summing to 55 s.", "r²SCAN+SOC single point with band energies, 2 runs (8 atoms, 5×5×5 k-mesh, bands at 4 k-points): 13 s each on 4 vCPUs (AMD EPYC).", "Gaussian-process model of a hybrid's correction to the bands, 3 runs: 2 s each on 4 vCPUs (AMD EPYC), summing to 6 s.", "HSE06+SOC single point with band energies, 2 runs (8 atoms, 3×3×3 k-mesh, light settings): 2.4 min (bands at 18 k-points) and 4.0 min (bands at 14 k-points) on 16 vCPUs.", "BoltzTraP2, band interpolation and Boltzmann transport (8 atoms, 22 bands, 88 irreducible k-points): 12 s on 4 vCPUs (AMD EPYC).", "BoltzTraP2, band interpolation and search for valleys (8 atoms, 22 bands, 88 irreducible k-points): 6 s on 4 vCPUs (AMD EPYC).", "Together these used 2.0 vCPU-hours."]}}